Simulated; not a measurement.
{"formula": "KBr", "space_group": "Fm-3m", "property": "the band gap in LAK, TASK, mTASK or HLE17, semilocal stand-ins for a hybrid", "method": {"name": "a meta-GGA made for gaps, starting from the crystal as relaxed in r²SCAN+rVV10", "program": "VASP 6.6.1", "settings": {"functional": "TASK"}, "run_in": "TASK", "in_general": "Each meta-GGA is self-consistent on the ground state's structure and magnetic order, without spin–orbit coupling. In our tests against measured gaps, mean errors for s–p semiconductors and wide-gap insulators were: TASK +0.1 and −0.5 eV, mTASK +0.4 and +0.5, LAK −0.2 and −2.4, HLE17 −0.3 and −1.7, and r²SCAN −0.6 and −2.5. All were low for oxides with empty d shells, and TASK averaged −0.7 in oxides and fluorides. VASP gives the levels, and our own scripts find the band edges. Any check in GPAW calls Libxc through a wrapper of our own for LAK and HLE17, and makes some of its PAW files afresh."}, "structure": {"cell": {"a": 6.54}, "sites": [["K", "4a", 0, 0, 0], ["Br", "4b", 0.5, 0.5, 0.5]], "relaxed_in": "r²SCAN+rVV10", "starting_structure": "a measured one from the Crystallography Open Database"}, "values": {"band_gap_in_TASK_in_eV": 7.85, "excess_of_the_least_direct_gap_over_the_band_gap_in_TASK_in_eV": 0}, "notes_on_the_results": {"notes": ["Band gap in TASK, by VASP, on the structure that r²SCAN+rVV10 gave: 7.85 eV, direct, at Γ.", "Band gap in r²SCAN+rVV10 itself, by our DFT code in the ground state: 5.05 eV, direct, at Γ."]}, "run_times": {"this_calculation": ["VASP, TASK ground state and band-edge search (2 atoms, 5×5×5 k-mesh): 31 s on 16 vCPUs (Intel Xeon)."]}}